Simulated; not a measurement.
{"formula": "Mg2SnGeP4", "space_group": "I-4", "property": "effective masses", "method": {"name": "r²SCAN without spin–orbit coupling or phonons, as the bare bands' conductivity masses, averaged over each edge's carriers at 300 K", "program": "The DFT code and BoltzTraP2 26.3.1", "known_error": "In our tests against HSE06 with spin–orbit coupling, r²SCAN's mean masses were 8% off for the electrons of 12 semiconductors and 13% off for the holes of nine, which were mostly too light."}, "notes": ["A carrier's mass is the harmonic mean over directions.", "The distance to the next band is the least at one k-point, among the states within 0.1 eV of the edge.", "Coordinates of k are in the reciprocal axes of the conventional cell.", "The remaining notes are on the crystal's structure and ground state.", "The gap in r²SCAN is typically 20 to 30% too narrow, by our tests."], "caution": "Some of these results are doubtful; see the notes after them.", "values": {"electron_mass_mₑ": 0.56, "electron_masses_by_direction_mₑ": {"in the ab plane": 0.63, "along c": 0.47}, "electron_density_of_states_mass_mₑ": 1.5, "effective_density_of_conduction_states_at_300_K_per_cm3": 4.8e+19, "conduction_bottom_at": "near k = (0.02, 0.14, 1)", "distance_to_the_next_conduction_band_eV": 0.06, "hole_mass_mₑ": 0.62, "hole_masses_by_direction_mₑ": {"in the ab plane": 0.68, "along c": 0.52}, "hole_density_of_states_mass_mₑ": 0.73, "effective_density_of_valence_states_at_300_K_per_cm3": 1.6e+19, "valence_top_at": "Γ", "distance_to_the_next_valence_band_eV": 0.05}, "structure": {"cell": {"a": 5.828, "c": 11.08}, "sites": [["Mg", "2a", 0, 0, 0], ["Mg", "2c", 0, 0.5, 0.25], ["Sn", "2b", 0, 0, 0.5], ["Ge", "2d", 0, 0.5, 0.75], ["P", "8g", 0.2329, 0.2652, 0.6309]], "relaxed_in": "r²SCAN", "starting_structure": "a calculated one from the Open Quantum Materials Database"}, "ground_state": {"method": "r²SCAN", "program": "dft", "energy_above_hull_meV_per_atom": 7, "magnetic_order": "none"}, "notes_on_the_results": {"notes": ["HSE06 puts the conduction bottom at Γ, so the electrons' masses may differ from these."]}, "run_times": {"this_property": ["r²SCAN single point with band energies, 2 runs (8 atoms, 4×4×4 k-mesh): 5 s (bands at 1 k-point) and 21 s (bands at 48 k-points) on 4 vCPUs.", "r²SCAN single point with band energies, 5 runs (8 atoms, 4×4×4 k-mesh): from 7 s (bands at 252 k-points) to 13 s (bands at 280 k-points) on 16 vCPUs (AMD EPYC), summing to 49 s.", "BoltzTraP2, band interpolation and Boltzmann transport (8 atoms, 7 bands, 801 irreducible k-points): 28 s on 4 vCPUs (Intel Xeon).", "Together these used 17 vCPU-minutes."]}}